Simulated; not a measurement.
{"property": "capture of carriers at a defect's level", "host": "wurtzite AlN", "formula": "AlN", "space_group": "P6_3mc", "defect": "C on a site of N next to Mg on a site of Al", "symbol": "C_N–Mg_Al", "level": "(+1/0)", "series": ["Capture at the levels of C_N–Mg_Al in wurtzite AlN", "Capture at the (+1/0) level of C_N in wurtzite AlN, alone and with a neighbouring defect", "Capture at the (+1/0) level of Mg_Al in wurtzite AlN, alone and with a neighbouring defect"], "method": "Every value is calculated by DFT, and not measured, in our plane-wave PAW DFT code. Each is under its method's name: the screened hybrid HSE06; DD-r²SCAN, which is r²SCAN with a share of 1/ε∞ = 0.236 of unscreened exact exchange; the middle-range hybrid HISS; or plain r²SCAN, whose gap is too narrow. The cell has 160 sites, on r²SCAN's lattice, with one mean-value k-point and smooth cutoffs centred on 480 eV (HSE06 and HISS) and 510 eV (DD-r²SCAN and r²SCAN). Each charge's start came from a search of many sites, shapes and spins in r²SCAN and HSE06, on an earlier build. HSE06 relaxed those starts. To find two states that a downhill path joins, one charge's structure is then given the other charge and relaxed. Each method relaxed both states at those spins, and followed each along the line through the minima, with closed shells kept unpolarised. Lower electronic states were searched for at both minima's structures, and not at the other points. The points take a looser SCF tolerance than the default, which moved a test's energy by under 0.2 meV. Where the carrier leaves its orbital on the defect, the difference of the two curves is extended as a straight line. Levels have Kumagai and Oba's correction (Phys. Rev. B 89, 195205), and count from that method's own band edges. The ions beyond the cell are added, as a second vibration that a point charge displaces, to the relaxation energies, Huang–Rhys factors, light, barriers and cross-sections. Cross-sections follow Alkauskas, Yan and Van de Walle (Phys. Rev. B 90, 075202), on each method's anharmonic curves. All take HSE06's electron–phonon coupling with the bands within 26 meV of the edge, uncorrected for the cell's charge, and a point charge's Sommerfeld factor at HSE06's harmonic mean mass. That analysis is by our own code. There is no spin–orbit coupling, dispersion term, vibrational entropy or narrowing of the gap by vibrations.", "lab_check": {"result": "This kind missed most of the marks that were set before it was compared with measurements. Only its levels passed. The figures are HSE06's, mostly for Si, Ge and GaN, and no gate oxide or silicon nitride was checked.", "levels": "Passed in HSE06 and DD-r²SCAN, and missed in the other two. 55 of 57 were found, and missed by 0.13 eV on average (10% of the gap), and by up to 0.67. DD-r²SCAN's missed by 0.13, HISS's by 0.18 and r²SCAN's by 0.28. Differences within a host missed by 0.14 eV, which is 90% of their mean size, though those over 0.2 eV had the right sign in 93% of pairs. The only three in oxides (Ga₂O₃ and ZnO) were all about 0.4 eV too shallow (34 to 71% of their depth). HSE06's gaps of GaN and AlN are 8% too narrow, and the other hybrids' 5 to 16% too wide. Oxides' gaps may be further off.", "relaxation_energies": "Missed. 20 were too large by 0.17 eV on average (53% of the measured mean), as an offset and not a factor, and the other hybrids' were larger still. In GaN about 0.07 eV of that comes from how the measured ones are defined. Changes within a host were good to 28%, and those over 0.1 eV had the right sign in 96% of pairs. Ten phonon energies were 37% too low, largely as they leave out the ions beyond the cell.", "light": "Missed. All 16 energies were too low, by 0.45 eV on average (17%; DD-r²SCAN's missed by 12% and HISS's by 11%) and by up to 1.3 in ZnO, though changes over 0.2 eV within a host all had the right sign. Ten widths in GaN were within 11% on average, but their order was unreliable.", "cross_sections": "Missed badly. 30 of 44 got a value. The 16 that release under three times their relaxation energy were off by a median factor of 10, and by up to 10⁵. The other 14 were off by a median factor of about 6,000, and by up to 10¹⁰ or more, nearly all too low, as were all 7 at attractive centres.", "barriers": "Missed. The cross-sections' own had a value for only 11, which missed by 0.02 eV on average, or as much as their size. Of the 16 classical barriers on the curves, 8 were under 0.1 eV, and the rest were 0.12 to 2.3 eV. So a high barrier or a small cross-section here doesn't show that the real capture is slow."}, "known_error": "A random sample, of 69 levels of 25 defects, was repeated in HSE06 in a cell about twice as large, at one k-point. In gaps over 2 eV the levels moved by 0.3% of the gap on average, the relaxation energies by 1.5% of their mean and the barriers by 5% of theirs. In narrower gaps those were 1.3%, 7% and 27%, the last mostly in a few cases. Cross-sections typically moved under twofold, but at worst by over 10⁵ (in Ge). By the later, fuller set of those repeats, about one in nine distances between the minima, and one in seven Huang–Rhys factors, moved by 10% or more. Searching 26 crossings in all coordinates changed their barriers by about 20% of their mean, and lowered 5 by over 0.1 eV. In a small cell, VASP's HSE06 repeated 172 sums of the two relaxation energies to 0.3% of their mean in the wider gaps, and to 0.5% in the narrower. In one more it ended in another electronic state, and was 55% higher. A barrier that rests on an extended curve is rough. Searching 61 defects again, with three times the random moves, found a lower state at 7 of their 183 stable charges (4%).", "definitions": "Q is the mass-weighted distance along the straight line from the higher charge's minimum (x = 0) to the lower's (x = 1). A charge's relaxation energy is its energy at the other's structure above its own minimum. Its phonon energy is from the cell's curvature along Q about that minimum, and its Huang–Rhys factor counts the phonons in its relaxation. A barrier on the curves is the least classical energy at which the two states meet, with the carrier at its band's edge. Tunnelling or a crossing off the line can make a real activation energy far lower, and a repulsive centre's field adds to it. Marcus's is (released − λ)²/4λ, for the mean relaxation energy λ, where the two are within twofold. A capture is inverted if it releases more than the final charge's relaxation energy. Light's energies are vertical ones, between the level and that band's edge. They're given where they lie in the gap and both charges keep the carrier on the defect, and don't show that it glows. A width is at half height, for a Gaussian. It takes one vibration along the line for all those in the cell, and so is narrower than they would give wherever soft and stiff ones both take part. A cross-section is for direct capture by many phonons alone, into one final structure, and is the coefficient over √(3kT/m), with the density-of-states mass. It leaves out capture through excited or hydrogen-like states, other vibrations, Auger capture and light, so a real one can be far larger. The carrier is taken to be in its band, though many oxides trap holes by themselves. A host's atom between the sites, with an empty site beside it, has sometimes just swung aside by about 1 Å, with its bonds whole. A small v is a vacancy.", "notes_with_values_in_HSE06_unless_they_name_another_method": ["Some of these results are doubtful; see the notes after them."], "band_gap_eV": {"HSE06": 5.59, "DD-r²SCAN": 6.65, "HISS": 6.62, "r²SCAN": 4.91}, "level_above_valence_band_eV": {"HSE06": 0.49, "DD-r²SCAN": 0.78, "HISS": 0.83, "r²SCAN": -0.32}, "distance_between_the_minima_u½Å": {"HSE06": 6.19, "DD-r²SCAN": 6.13, "HISS": 6.17, "r²SCAN": 6.05}, "longest_move_of_an_atom_Å": {"HSE06": 0.85, "DD-r²SCAN": 0.84, "HISS": 0.85, "r²SCAN": 0.82}, "part_of_each_relaxation_energy_from_ions_beyond_the_cell_eV": 0.2, "states": [{"charge": 1, "net_spin_μB": 1, "structure_in_HSE06": "One C lies 0.71 Å from a 4-fold site of N, with 1 N at 1.58 Å, 3 Al at 1.94 to 2.25 Å and 1 Mg at 2.37 Å. One Mg lies on a 4-fold site of Al, with 3 N at 1.99 to 2.04 Å and 1 C at 2.37 Å. Those two atoms are 2.37 Å apart. Of the host's other atoms, these have drawn together: Al–N from 3.08 to 2.28 Å. Of the host's other atoms, these have drawn apart: Al–N from 1.90 to 3.32 Å.", "relaxation_is_a_rough_one_from_an_extended_curve_in": "r²SCAN", "relaxation_energy_eV": {"HSE06": 0.92, "DD-r²SCAN": 0.92, "HISS": 1.23, "r²SCAN": 0.49}, "phonon_energy_meV": {"HSE06": 63, "DD-r²SCAN": 60, "HISS": 66, "r²SCAN": 54}, "Huang_Rhys_factor": {"HSE06": 13.0, "DD-r²SCAN": 14.0, "HISS": 17.0, "r²SCAN": 7.2}}, {"charge": 0, "net_spin_μB": 2, "structure_in_HSE06": "One C lies on a 4-fold site of N, with 3 Al at 1.96 to 2.11 Å and 1 Mg at 2.19 Å. One Mg lies on a 4-fold site of Al, with 3 N at 1.99 to 2.02 Å and 1 C at 2.19 Å. Those two atoms are 2.19 Å apart.", "relaxation_energy_eV": {"HSE06": 4.48, "DD-r²SCAN": 4.76, "HISS": 4.87, "r²SCAN": 4.53}, "phonon_energy_meV": {"HSE06": 61, "DD-r²SCAN": 62, "HISS": 63, "r²SCAN": 60}, "Huang_Rhys_factor": {"HSE06": 72.0, "DD-r²SCAN": 75.0, "HISS": 76.0, "r²SCAN": 73.0}}], "electron_capture": {"reaction": "C_N–Mg_Al(+1) + e⁻ → C_N–Mg_Al(0)", "centre": "attractive", "energy_released_eV": {"HSE06": 5.11, "DD-r²SCAN": 5.86, "HISS": 5.79, "r²SCAN": 5.22}, "barrier_rests_on_an_extended_curve_in": "HSE06, DD-r²SCAN and HISS", "barrier_on_the_curves_eV": {"HSE06": "0.0 to 0.2, by where the extension begins", "DD-r²SCAN": "0.1 to 0.6, by where the extension begins", "HISS": "0.0 to 0.5, by where the extension begins"}, "emitted_light_eV": {"HSE06": 0.63, "DD-r²SCAN": 1.11, "HISS": 0.91, "r²SCAN": 0.7}, "its_width_at_0_K_eV": {"r²SCAN": 0.52}, "doubts_on_the_cross_section": "In r²SCAN the curves cross close to the minimum at which the coupling was taken, where a coupling that is linear in the move vanishes, so the cross-section may be off tenfold or more, mostly by being too small. The coupling was taken at a minimum beyond the stretch over which the curves follow one orbital, so it may be another orbital's. An attractive centre often captures much faster through its hydrogen-like states.", "direct_multiphonon_cross_section_at_300_K_cm²": {"r²SCAN": 2.4e-15}, "in_HSE06": {"coupling_eV_per_u½Å": 0.25, "coupling_taken_at": "C_N–Mg_Al(+1)", "Sommerfeld_factor_at_300_K": 11.0}}, "hole_capture": {"reaction": "C_N–Mg_Al(0) + h⁺ → C_N–Mg_Al(+1)", "centre": "neutral", "energy_released_eV": {"HSE06": 0.49, "DD-r²SCAN": 0.78, "HISS": 0.83, "r²SCAN": -0.32}, "barrier_rests_on_an_extended_curve_in": "DD-r²SCAN, HISS and r²SCAN", "barrier_on_the_curves_eV": {"DD-r²SCAN": "0.5 to 0.7, by where the extension begins"}, "absorbed_light_that_frees_the_carrier_eV": {"HSE06": 4.97, "DD-r²SCAN": 5.54, "HISS": 5.71, "r²SCAN": 4.21}, "doubts_on_the_cross_section": "The coupling was taken at a minimum beyond the stretch over which the curves follow one orbital, so it may be another orbital's.", "direct_multiphonon_cross_section_at_300_K_cm²": {"HSE06": 6.1e-17, "HISS": 3.5e-22, "r²SCAN": 1.8e-22}, "its_range_among_the_hybrids_in_decades": 5.2, "in_HSE06": {"coupling_eV_per_u½Å": 0.04, "coupling_taken_at": "C_N–Mg_Al(+1)", "Sommerfeld_factor_at_300_K": 1.0, "coefficient_at_300_K_cm³_per_s": 5.7e-10, "cross_section_cm²": {"150 K": 1.5e-20, "450 K": 8.7e-16}, "its_activation_energy_near_300_K_eV": 0.21}}, "agreement_between_methods": {"the_level_lies": {"in the gap's lower half": "HSE06, DD-r²SCAN and HISS", "outside the gap": "r²SCAN"}, "the_electron's_capture_is": {"inverted": "HSE06, DD-r²SCAN, HISS and r²SCAN"}, "the_hole's_capture_is": {"not inverted": "HSE06, DD-r²SCAN, HISS and r²SCAN"}, "range_of_λ_among_the_hybrids_as_percent_of_its_mean": 12}, "atoms_in_HSE06": {"orbital_that_takes_the_carrier": "By Löwdin's projections at x = 0.5 and one k-point, which can make like atoms differ, it has 42% on C1 (mostly p) and 31% on N1 (mostly p), and 2% on the half of the atoms that is furthest from the defect.", "bonds_and_near_distances_that_change_most_Å_from_+1_to_0": ["N1–C1 1.585 → 3.052", "Al5–N1 3.322 → 1.911", "Al5–N7 2.280 → 3.041", "Al3–C1 2.254 → 1.962", "C1–Mg1 2.372 → 2.185", "Al2–C1 1.962 → 2.107"], "columns": "atom | place at x = 0, in Å from the defect's middle | move to x = 1, in Å | moments at x = 0 and 1, in μB | Bader charges likewise", "nearest_atoms": ["C1 | -1.00 -0.38 -0.50 | 0.33 -0.26 0.48 | 0.53 1.11 | -1.47 -1.83", "Mg1 | 1.00 0.38 0.50 | 0.14 0.03 0.08 | 0.05 0.09 | 1.68 1.67", "N1 | -1.81 0.16 -1.76 | -0.27 0.20 -0.78 | 0.10 0.04 | -1.88 -2.46", "Al1 | -2.28 0.47 0.68 | 0.10 -0.01 -0.09 | 0.04 0.08 | 2.46 2.46", "Al2 | -0.29 -0.69 -2.30 | -0.23 0.13 0.18 | 0.03 0.12 | 2.46 2.45", "N2 | 1.00 2.28 -0.08 | 0.03 0.01 0.01 | 0.02 0.02 | -2.45 -2.46", "N3 | 2.66 -0.60 -0.09 | 0.05 -0.03 0.02 | 0.00 0.02 | -2.46 -2.46", "N4 | 1.00 0.34 2.55 | 0.03 0.00 0.04 | 0.00 0.04 | -2.46 -2.44", "Al3 | -0.57 -2.36 0.48 | 0.10 -0.14 0.10 | 0.05 0.08 | 2.45 2.46", "Al4 | -2.02 2.14 -1.77 | -0.05 0.02 -0.16 | 0.02 0.00 | 2.48 2.48", "N5 | -0.47 -2.46 -2.63 | -0.04 0.10 0.09 | 0.00 0.04 | -2.49 -2.46", "N6 | -2.11 -3.23 -0.06 | 0.04 -0.04 0.03 | 0.04 0.04 | -2.47 -2.47", "Al5 | -2.05 0.34 -5.07 | -0.03 0.02 0.62 | 0.00 0.01 | 2.46 2.48", "N7 | -2.05 0.34 -7.35 | -0.01 0.00 -0.14 | 0.00 0.00 | -2.51 -2.48"]}, "curves_in_HSE06": {"columns": "x | Q in u½Å | the cell's energy in eV above its own minimum, of C_N–Mg_Al(+1) | of C_N–Mg_Al(0). Brackets mark a point that the curve leaves out, as one charge's electrons are changing their state there or before it, and a dash one that wasn't obtained.", "points": ["-0.28 | -1.75 | 2.684 | (7.480)", "-0.23 | -1.43 | 1.460 | (6.230)", "-0.17 | -1.03 | 0.617 | (5.324)", "-0.14 | -0.85 | 0.379 | (5.042)", "0.00 | 0.00 | 0.000 | (4.280)", "0.12 | 0.77 | 0.139 | 3.699", "0.25 | 1.55 | 0.400 | 2.954", "0.38 | 2.32 | 0.659 | 2.202", "0.50 | 3.10 | 0.858 | 1.546", "0.62 | 3.87 | 0.959 | 0.992", "0.75 | 4.64 | 0.910 | 0.527", "0.88 | 5.42 | 0.763 | 0.167", "1.00 | 6.19 | 0.723 | 0.000", "1.12 | 6.96 | (0.949) | 0.285", "1.17 | 7.26 | – | 0.630", "1.24 | 7.69 | – | 1.452", "1.30 | 8.07 | – | 2.667"]}, "host_crystal": {"primitive_cell_Å": ["3.1071 0.0000 0.0000", "-1.5536 2.6908 0.0000", "0.0000 0.0000 4.9789"], "supercell_matrix": [[-4, 0, 0], [1, -2, 2], [2, 5, 0]], "nearest_image_Å": 12.4, "means_over_directions_in_r²SCAN": {"optical_permittivity": 4.24, "static_permittivity": 8.23, "mean_longitudinal_optical_phonon_meV": 113}, "masses_of_one_band_and_valley_in_HSE06": {"electron": {"density_of_states": 0.3, "harmonic_mean": 0.3}, "hole": {"density_of_states": 1.6, "harmonic_mean": 0.64}}}, "notes_on_the_results": {"notes_with_values_in_HSE06_unless_they_name_another_method": ["C_N–Mg_Al(+1) is never the lowest charge (a negative U), by at least 0.38 eV: +4 and 0 are equal at 0.87 eV from the valence band's edge.", "In r²SCAN the search's lowest C_N–Mg_Al(+1) had a net spin of 3 μB, but that method's values here are at HSE06's spin.", "At the other charge's structure C_N–Mg_Al(+1) has a lower electronic state than the one whose values are given: by 0.08 eV in DD-r²SCAN (net spin 1 μB) and 0.10 eV in HISS (net spin 1 μB).", "In the search for starts C_N–Mg_Al(0) had another spin within 0.1 eV, so its spin is undecided.", "At the other charge's structure C_N–Mg_Al(0) has a lower electronic state than the one whose values are given: by 1.96 eV in HSE06 (net spin 0 μB), 1.92 eV in DD-r²SCAN (net spin 0 μB), 2.09 eV in HISS (net spin 0 μB) and 1.78 eV in r²SCAN (net spin 0 μB).", "In HSE06, DD-r²SCAN and HISS the range of the electron's barrier includes an extension from a point at which two orbitals seem to mix, which tends to be too high.", "In HSE06, DD-r²SCAN and HISS the carrier changes its orbital on the defect between the minima. The curves keep to one orbital, so barriers beyond that change are less sure.", "In HSE06 and r²SCAN a curve has a hump between the minima, so the straight line is a poor path, and its barriers, phonon energies and cross-sections may be far off.", "In DD-r²SCAN and HISS an atom moves by over 0.6 Å, so one straight vibration describes the change only roughly.", "In r²SCAN the level lies outside the gap, so one of the two charges would give up its carrier to a band.", "In r²SCAN the carrier moves to other atoms on the way to the conduction band, and the curves follow it. Its first orbital might give a lower barrier."]}, "run_times": ["HSE06 relaxation and search for lower electronic states in our DFT code, 3 runs (160 atoms): 19 to 36 s each on one H100.", "HSE06 in our DFT code: both charges' relaxations, the points of both curves, and the searches for lower electronic states (160 atoms): 262 s on one H100.", "HSE06 relaxation of the perfect supercell, and band edges in the primitive cell, in our DFT code (160 atoms): 16 s on one H200.", "HSE06 electron–phonon couplings with the band edges in our DFT code (160 atoms): 75 s on one H100.", "DD-r²SCAN in our DFT code: both charges' relaxations, the points of both curves, and the searches for lower electronic states (160 atoms): 262 s on one H100.", "DD-r²SCAN relaxation of the perfect supercell, and band edges in the primitive cell, in our DFT code (160 atoms): 17 s on one H200.", "HISS in our DFT code: both charges' relaxations, the points of both curves, and the searches for lower electronic states (160 atoms): 300 s on one H100.", "HISS relaxation of the perfect supercell, and band edges in the primitive cell, in our DFT code (160 atoms): 34 s on one H200.", "r²SCAN in our DFT code: both charges' relaxations, the points of both curves, and the searches for lower electronic states (160 atoms): 998 s on 32 vCPUs (AMD EPYC 9755).", "r²SCAN relaxation of the perfect supercell, and band edges in the primitive cell, in our DFT code (160 atoms): 12 s on one H200."]}